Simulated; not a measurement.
{"formula": "La3RuIn", "space_group": "P-1", "property": "relaxed structure and formation energy", "method": {"name": "r²SCAN", "program": "dft", "known_error": "On alloys and other crystals with few anions or none in our tests, it missed measured formation enthalpies by 0.05 eV per atom and volumes by 1.5% on average. Its competing phases and elements may have used any of our builds. Put on one zero, their energies agreed within 0.13 meV per atom in nine of ten, but about one magnetic run in fifty ended in another state."}, "notes": ["The hull is built from a list of measured and predicted phases of these elements, in the same method. Most of those were relaxed by a learned potential and then loosely by DFT, which in a few left the potential's cell as it was.", "In our tests the cohesive energies of 22 transition metals missed by 0.4 eV per atom on average, and a compound carries its elements' errors in proportion.", "The states at the Fermi level are averaged over about 0.1 eV.", "A label such as La1 counts that element's sites, in the structure's order.", "The formation energy is relative to double hcp La, hcp Ru and tetragonal In."], "caution": "Some of these results are doubtful; see the notes after them.", "values": {"formation_energy_eV_per_atom": -0.441, "energy_above_hull_meV_per_atom": 62, "cohesive_energy_eV_per_atom": 4.54, "band_gap_eV": 0.0, "states_at_fermi_level_per_eV_per_atom": 0.78, "unenhanced_sommerfeld_coefficient_mJ_per_K2_per_mol_of_atoms": 1.85, "density_g_per_cm3": 7.15, "volume_Å3_per_atom": 29.37, "magnetic_order": "ferromagnetic", "kind_of_order_is_decided_in_this_method": false, "net_moment_μB_per_formula_unit": 0.45, "dimensions_of_bonding": 3, "is_polar": false, "nearest_neighbours_Å": {"La–Ru": 2.56, "Ru–In": 2.92}, "neighbours": {"La1": "3 Ru (1 at 2.69, 1 at 3.08 and 1 at 3.59 Å), 2 In at 3.34 and 3.59 Å and 8 La at 3.37 to 3.85 Å", "La2": "2 Ru at 2.56 and 3.43 Å, 4 In at 3.52 to 3.75 Å and 6 La at 3.55 to 3.85 Å", "La3": "2 Ru at 2.79 and 3.51 Å, 3 In (1 at 3.36, 1 at 3.56 and 1 at 3.64 Å) and 6 La at 3.55 to 3.79 Å", "Ru": "7 La at 2.56 to 3.59 Å, 1 In at 2.92 Å and 1 Ru at 3.05 Å", "In": "1 Ru at 2.92 Å and 10 La at 3.34 to 3.83 Å"}, "lowest_mixture_of_other_formulas": [{"formula": "La9Ru4In5", "space_group": "I4/mmm", "share_of_atoms": 0.4, "formation_energy_eV_per_atom": -0.525, "structure_is_from": "OQMD"}, {"formula": "La8RuIn3", "space_group": "P6_3mc", "share_of_atoms": 0.356, "formation_energy_eV_per_atom": -0.482, "structure_is_by_analogy": true}, {"formula": "La2Ru", "space_group": "Pnma", "share_of_atoms": 0.244, "formation_energy_eV_per_atom": -0.319, "structure_is_from": "OQMD"}], "energy_above_that_mixture_meV_per_atom": 19}, "structure": {"cell": {"a": 6.127, "b": 6.858, "c": 7.308, "alpha": 73.94, "beta": 84.57, "gamma": 88.88}, "sites": [["La", "2i", 0.1534, 0.1644, 0.0679], ["La", "2i", 0.2774, 0.1555, 0.5566], ["La", "2i", 0.3128, 0.6254, 0.1957], ["Ru", "2i", 0.4299, 0.9089, 0.8461], ["In", "2i", 0.2209, 0.6235, 0.6845]], "relaxed_in": "r²SCAN", "before_relaxation": {"source": "a calculated one from the Alexandria database", "space_group": "P-1", "cell": {"a": 6.297, "b": 6.747, "c": 7.151, "alpha": 78.05, "beta": 80.46, "gamma": 88.94}, "sites": [["La", "2i", 0.1558, 0.1661, 0.0531], ["La", "2i", 0.2686, 0.1426, 0.5414], ["La", "2i", 0.3058, 0.639, 0.1939], ["Ru", "2i", 0.4418, 0.9118, 0.8308], ["In", "2i", 0.2352, 0.6078, 0.6948]]}}, "notes_on_the_results": {"notes": ["DFT reaches this structure both by itself and after a learned potential has taken the relaxation's first steps. No distortion of lower symmetry was looked for, except any that an order of spins or orbitals brings, so the crystal may be unstable against one.", "The crystal lies 62 meV per atom above another structure of this formula, one from OQMD in space group P6_3/mmc. That structure has a formation energy of −0.502 eV per atom and 30.1 Å³ per atom, and is listed with 10 atoms in its primitive cell. On its own mesh of k-points, that structure's gap is zero in r²SCAN.", "The magnetic order is undecided, since no order with opposed spins was tried. DFT often gives a metal weak moments that the real one lacks, so this one's may not be real."]}, "run_times": {"relaxation_and_ground_state": ["The learned potential PET-MAD, first guess at the structure, which DFT may not use (10 atoms): 13 s on 4 vCPUs (AMD EPYC).", "r²SCAN single point, 2 runs (10 atoms, 36 k-points, spin-polarised): 61 s to 1.7 min each on 4 vCPUs (Intel Xeon).", "r²SCAN single point, 5 runs (10 atoms): from 11 s (120 k-points, light settings) to 1.9 min (315 k-points, spin-polarised) on 16 vCPUs (Intel Xeon), summing to 4.2 min.", "r²SCAN relaxation, 4 runs (10 atoms): from 31 s (144 k-points, 7 steps) to 2.2 min (144 k-points, spin-polarised, 8 steps) on 16 vCPUs (Intel Xeon), summing to 5.3 min.", "r²SCAN single point with band energies (10 atoms, 315 k-points, bands at 427 k-points, spin-polarised): 3.6 min on 16 vCPUs (Intel Xeon).", "Together these used 3.7 vCPU-hours."]}}